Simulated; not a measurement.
{"formula": "Ta2RuRh", "space_group": "C2/m", "property": "optical response and colour of a metal", "method": {"name": "r²SCAN", "program": "dft", "known_error": "In our tests on 21 metals, its reflectance near 633 nm missed the measured one by 4 percentage points in the median, but by 19 to 28 in copper, TiN and AuAl₂, and in an earlier test by 38 in VN."}, "notes": ["The spectrum is that of independent particles, without local fields or spin–orbit coupling. The free electrons' damping isn't calculated, but taken as 0.1 eV. The transitions between bands are smeared by 0.1 eV, and their lifetimes, which would smooth peaks and dips, are left out.", "A reflectance is a flat surface's at normal incidence, and the colour is that of its mirror reflection in daylight. They and ε are means over polarisations. The film is free-standing and has that mean ε, and the sunlight is AM1.5G. The sphere is far smaller than the wavelength, and a value for a range is a mean over photon energy.", "The lowest plasmon is taken as the first energy at which ε₁ rises through zero with an ε₂ under 2, or under 5 if that zero is sharp. The strongest peak of energy loss can lie far higher. Over 8 eV ε₁ often grazes zero, so the plasmon can be many eV wide, and another zero could have counted. Its energy hasn't been tested against measurement."], "structure": {"cell": {"a": 17.951, "b": 2.995, "c": 4.721, "beta": 93.8}, "sites": [["Ta", "4i", 0.0654, 0, 0.2675], ["Ta", "4i", 0.186, 0, 0.8702], ["Ru", "4i", 0.4421, 0, 0.239], ["Rh", "4i", 0.3139, 0, 0.6089]], "relaxed_in": "r²SCAN", "starting_structure": "a calculated one from the Alexandria database"}, "values": {"unscreened_plasma_energy_of_free_electrons_eV": 3.82, "least_unscreened_plasma_energy_over_polarisations_eV": 2.88, "polarisation_of_plasmon_and_onset": "in the direction in which the crystal conducts best", "lowest_plasmon_eV": 13.37, "interband_onset_eV": null, "reflectance_percent": {"450 nm": 56, "550 nm": 57, "633 nm": 57, "650 nm": 58}, "permittivity_at_633_nm": {"ε1": 3.7, "ε2": 28}, "interband_ε2": {"0.5 eV": 93, "0.75 eV": 64, "1 eV": 40, "1.25 eV": 31, "1.5 eV": 34, "2 eV": 28, "3 eV": 22, "5 eV": 14}, "colour_CIELAB": {"L*": 80, "a*": 0, "b*": 1, "C*": 1}, "sunlight_absorbed_by_an_opaque_piece_percent": 40, "daylight_through_a_10_nm_film_percent": 16, "width_of_hyperbolic_range_eV": 0.0, "absorption_of_a_small_sphere_in_water_um2_per_um3": {"400 to 700 nm": 9.7, "700 to 1350 nm": 3.9}, "mean_interband_ε2_from_800_to_2500_nm": 48}, "ground_state": {"method": "r²SCAN", "program": "dft", "energy_above_hull_meV_per_atom": 78, "magnetic_order": "none"}, "notes_on_the_results": {"notes": ["The free electrons' plasma energy is 3.82 eV (4.6 along b, 3.8 perpendicular to the ab plane and 2.9 along a). The plasmon is given for light polarised in the direction in which the crystal conducts best. That polarisation's ε₁ first rises through zero at 1.17 eV, but with an ε₂ of 29 that is too damped to count as a plasmon. The lowest zero that is sharp, or has little loss, is the plasmon at 13.37 eV.", "For light polarised in the direction in which the crystal conducts best, the ε₂ of the transitions between bands is already over 1 at 0.3 eV, the lowest energy that is looked at, so no onset is given. A clear window, in which it stays under 1 just above the plasmon, is looked for only where the plasmon lies under 5 eV.", "At 633 nm, depending on the polarisation, the reflectance runs from 52 to 61%, a contrast of 9 points.", "The absorption of a small sphere of it in water has no strong, clear peak between 0.5 and 5 eV, but rises to 38 μm² per μm³ by 5 eV. The sphere's plasmon needs ε₁ near −3.5 and a small ε₂.", "From 2.28 eV to 3.98 eV, ε₁ is negative for one polarisation and positive for another, and that is the widest of several such stretches. But to count as hyperbolic it has to be larger in size than ε₂ in both, and no such range is 0.05 eV wide. Within that stretch it comes nearest at 3.32 eV, where ε is −4.5 + 19i along b and 5.5 + 21i at 16° from c."]}, "run_times": {"this_property": ["r²SCAN single point with independent-particle optics (8 atoms, 512 k-points, 142 bands, k·p interpolation between the k-points): 5.3 min on 4 vCPUs (Intel Xeon)."]}}